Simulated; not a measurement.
{"material": "amorphous Zr₇₅Ni₂₅", "nominal_atomic_percent": {"Ni": 25.0, "Zr": 75.0}, "how_its_cells_were_made": "The learned potential PET-MAD-S 1.6 cooled 6 melts of about 100 atoms (starting temperature 1800 to 2100 K) at 14 to 16 K/ps, with its pressure corrected to DFT's, to 45% of their starting temperature, and then to 300 K in a few ps. VASP, in r²SCAN at one k-point, without spin, then relaxed each glass's atoms and volume at 0 K. So fast a quench leaves more disorder than a real glass has, and the composition may really crystallise or unmix.", "cell": "Number 6 of 6. One cell's values scatter about the glass's.", "atoms_in_the_cell": {"Ni": 25, "Zr": 75}, "structure": {"method": "A learned potential's quench, relaxed in r²SCAN by VASP.", "cubic_cell_side_angstrom": 12.582, "positions_angstrom": {"Ni": [[7.19, 5.2, 7.29], [8.76, 5.97, 9.12], [7.84, 5.66, 11.48], [10.35, 2.41, 0.14], [2.37, 1.42, 8.99], [10.84, 6.61, 12.2], [10.21, 9.53, 3.1], [12.37, 8.41, 4.29], [3.91, 8.03, 4.89], [5.47, 11.1, 12.13], [11.4, 8.13, 6.79], [10.5, 11.83, 7.69], [11.84, 4.48, 8.71], [0.56, 10.21, 0.14], [6.05, 4.26, 1.83], [9.52, 3.72, 4.44], [2.49, 9.61, 3.56], [11.04, 12.11, 3.19], [9.16, 1.9, 10.7], [9.47, 7.86, 1.46], [6.2, 10.76, 3.86], [4.42, 6.7, 1.08], [5.5, 2.54, 10.57], [8.45, 10.76, 11.19], [5.26, 11.65, 7.66]], "Zr": [[7.81, 3.22, 0.18], [3.06, 12.21, 3.43], [7.26, 10.3, 6.57], [7.67, 5.37, 4.35], [3.1, 6.01, 6.47], [0.68, 11.66, 5.53], [0.14, 6.09, 6.11], [0.06, 0.59, 8.08], [10.54, 10.2, 0.66], [8.74, 7.61, 6.88], [12.42, 3.78, 1.0], [4.75, 9.04, 2.49], [0.33, 10.4, 2.7], [9.9, 4.92, 6.71], [5.88, 7.03, 6.1], [5.36, 8.49, 11.95], [12.39, 9.99, 8.44], [5.44, 5.03, 11.82], [10.21, 7.09, 4.2], [4.26, 2.37, 3.24], [11.04, 6.93, 9.06], [10.42, 10.13, 5.63], [1.7, 3.95, 8.34], [2.6, 11.34, 7.95], [0.55, 5.42, 11.17], [0.99, 11.93, 10.84], [10.23, 2.38, 8.42], [7.05, 0.48, 11.16], [12.13, 0.27, 0.79], [7.61, 8.67, 3.96], [12.08, 7.25, 1.7], [8.56, 11.76, 3.6], [10.24, 0.81, 5.65], [6.47, 7.07, 9.38], [7.15, 6.82, 1.33], [3.41, 6.56, 10.54], [9.36, 9.8, 8.86], [4.28, 10.49, 5.52], [2.15, 3.99, 4.29], [2.83, 1.42, 6.17], [6.35, 10.34, 9.6], [2.13, 1.61, 0.9], [2.29, 8.04, 0.6], [5.89, 0.53, 5.31], [4.94, 2.04, 0.37], [5.2, 3.65, 5.73], [7.57, 9.99, 1.03], [0.62, 1.43, 3.61], [2.78, 9.6, 10.56], [3.98, 12.53, 10.52], [4.76, 4.62, 8.59], [7.37, 2.38, 3.22], [10.5, 12.31, 10.62], [1.37, 7.24, 8.72], [8.8, 8.0, 11.37], [10.4, 2.11, 2.72], [3.05, 11.19, 0.62], [12.42, 2.92, 6.14], [8.91, 0.27, 0.83], [9.7, 5.08, 1.71], [4.72, 5.71, 3.46], [2.93, 3.09, 10.91], [12.48, 2.34, 10.74], [5.14, 1.55, 8.22], [7.51, 3.62, 9.49], [2.78, 4.7, 1.16], [5.91, 12.35, 1.94], [4.17, 8.68, 8.01], [12.4, 8.45, 11.18], [10.15, 4.46, 11.0], [1.97, 6.97, 3.49], [8.12, 0.16, 8.28], [11.88, 4.65, 3.76], [1.63, 8.87, 6.07], [7.83, 2.66, 6.41]]}}, "density": {"method": "The volume that VASP's r²SCAN gave after the learned potential's quench.", "known_error": "Against 31 measured amorphous metals it was 3% high on average, and its root-mean-square error in a change was 9%.", "g_per_cm3": 6.93}, "resistivity": {"method": "Calculated by the Kubo–Greenwood formula, in r²SCAN without spin, by our plane-wave PAW DFT code, at 500 eV on a shifted 3×3×3 mesh. The formula's delta function is broadened to a half-width of 0.1 eV at 1/e of its height. The conductivity is averaged over the axes. The structure is VASP's relaxed one, with no thermal motion, so the temperature enters only by the Fermi function. Spin–orbit coupling, localisation beyond the cell, and a real sample's impurities, voids and surfaces are left out.", "known_error": "It narrowly missed our bar on 93 measured amorphous metals with under 40% of Mn, Fe and Co. It was about 10% low on average, and the root-mean-square error of the logarithm was 26% (32% among films), against 53% for one constant. By a split made afterwards, the 71 that are based on transition metals give 21% against 28%, with 83% of clearly different pairs in the right order, where our bar is 85%. All ten that measure over 300 µΩ cm came out at 0.4 to 0.7 of that. Only one of the 93 held nitrogen, and none was a boride or phosphide of an early transition metal.", "at_300_k_microohm_cm": 160.0, "at_other_broadenings_microohm_cm": {"0.05 eV": 160.0, "0.2 eV": 152.0, "0.4 eV": 148.0}, "notes_on_the_results": {"cautions": ["Among the checked alloys that were calculated at 100 to 200 µΩ cm, one constant did as well as this method (22%), so a small difference from another such alloy may not be real."]}}, "density_of_states": {"method": "Our sums over the same levels, in r²SCAN without spin, by our plane-wave PAW DFT code, each broadened by exp(−x²/s²) with s = 0.15 eV, and counting both spins.", "known_error": "It wasn't checked against measurements. A measured Sommerfeld coefficient is larger than the bare one, by the electrons' coupling to vibrations and spins.", "at_the_fermi_level_per_ev_and_atom": 1.0}, "run_times": ["r²SCAN ground state and Kubo–Greenwood sums in our DFT code (100 atoms): 431 s on 16 vCPUs (AMD EPYC)."]}